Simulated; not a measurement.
{"formula": "K2Sm2PaSe6", "space_group": "C2/m", "property": "band gap", "method": {"name": "HSE06, without phonons or spin–orbit coupling", "program": "our DFT code", "known_error": "We have no test on such magnets, and in our tests on four magnetic dioxides of actinides HSE06 missed the measured gap by 0.3 eV on average."}, "notes": ["Real 4f levels can lie within the gap, and absorb light below it.", "HSE06 with spin–orbit coupling isn't set up here for magnets.", "Spin–orbit coupling, which is left out, splits a partly filled f shell, and may change this gap markedly.", "Coordinates of k are in the reciprocal axes of the conventional cell.", "The remaining notes are on the crystal's structure and ground state.", "Few compounds of Pa have been made, so a missing competing phase is likelier than usual.", "Sm is calculated as trivalent, with its 4f electrons held in the core, so their moment and levels are left out. Its PAW file is pslibrary's, regenerated with an added f projector that was set by agreement with VASP.", "Sm's empty 4f level may really lie below the conduction band, and narrow the gap.", "A partly filled 5f shell has several states in r²SCAN, and a calculation can end in one that is up to 0.1 eV per atom above the lowest, with another gap and another ranking of the magnetic orders.", "r²SCAN puts the filled 5f levels of protactinium too high and the empty ones too low, so the real gap may be much wider than r²SCAN's.", "The ground state's values with spin–orbit coupling are our DFT code's without it, plus the changes that VASP finds in r²SCAN, since our DFT code can't add it with our PAW files that hold 4f electrons in the core.", "r²SCAN+rVV10 can choose the wrong magnetic order, or give one to a crystal that really has none."], "caution": "The crystal's structure or ground state is in some doubt; see the notes after the results.", "structure": {"cell": {"a": 7.315, "b": 12.631, "c": 8.038, "beta": 107.85}, "sites": [["K", "4g", 0, 0.1685, 0], ["Sm", "4h", 0, 0.3338, 0.5], ["Pa", "2c", 0, 0, 0.5], ["Se", "4i", 0.2566, 0, 0.2927], ["Se", "8j", 0.2335, 0.164, 0.7075]], "relaxed_in": "r²SCAN+rVV10", "starting_structure": "a calculated one from the Alexandria database"}, "values": {"band_gap_eV": 2.03, "gap_type": "direct", "valence_top_at": "zone-boundary point k = (0, 1, 0)", "conduction_bottom_at": "zone-boundary point k = (0, 1, 0)", "least_direct_gap_eV": 2.03, "band_gap_with_spin_orbit_eV": null}, "ground_state": {"method": "r²SCAN+rVV10", "program": "our DFT code", "energy_above_hull_meV_per_atom": 17, "band_gap_eV": 0.71, "band_gap_with_spin_orbit_eV": 0.61, "magnetic_order_without_4f_moments": "ferromagnetic", "kind_of_order_is_decided_in_this_method": false}, "notes_on_the_results": {"notes": ["Both edges belong to the majority spin.", "The remaining notes are on the crystal's structure and ground state.", "The ground state's moments on protactinium are the spins alone, without the orbital moments that spin–orbit coupling brings. The real moments on protactinium, and their order, may be quite different, or they may vanish.", "The magnetic order is undecided, since the lowest states are too close to rank with confidence."]}, "run_times": {"this_property": ["Our DFT code, HSE06 single point with band energies, 2 runs (11 atoms, 3×3×3 k-mesh, bands at 5 k-points, spin-polarised): 5.2 to 8.6 min each on 16 vCPUs (Intel Xeon).", "Our DFT code, PBEsol+U single point, 2 runs (11 atoms, 8 k-points, spin-polarised): 16 s to 3.8 min each on 4 vCPUs (Intel Xeon).", "Our DFT code, PBEsol+U search for the lowest filling of the orbitals (11 atoms, 8 k-points, spin-polarised, light settings): 38 s on 4 vCPUs (Intel Xeon).", "Together these used 4.0 vCPU-hours."]}}